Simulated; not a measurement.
{"formula": "MnAl12", "space_group": "Im-3", "property": "pair of antisites", "of": {"defect": "Al and Mn on each other's sites", "charge": 0}, "method": {"name": "r²SCAN supercell, relaxed in a fixed cell", "program": "dft", "known_error": "It wasn't checked against measurement; in seven tests a larger cell changed it by up to 0.34 eV, and may change it by more where the two atoms aren't neighbours or leave their sites."}, "notes": ["Two nearby atoms of unlike elements, from among Al and Mn, were exchanged in an antiferromagnetic supercell of 52 atoms that repeats every 10.5 Å, and all atoms were relaxed in the fixed cell.", "The remaining notes are on the crystal's structure and ground state.", "r²SCAN can give a metal moments that are too large, or that the real one lacks, and can choose the wrong order."], "values": {"energy_to_exchange_two_nearby_atoms_eV": 1.79}, "structure": {"cell": {"a": 7.457}, "sites": [["Mn", "2a", 0, 0, 0], ["Al", "24g", 0, 0.1868, 0.3042]], "relaxed_in": "r²SCAN", "starting_structure": "a calculated one from the Materials Project"}, "ground_state": {"method": "r²SCAN", "program": "dft", "energy_above_hull_meV_per_atom": 3, "magnetic_order": "antiferromagnetic"}, "notes_on_the_results": {"notes": ["The pair is Al–Mn (2.66 Å), whose exchange takes 1.79 eV.", "The mean distance to the atoms that were nearest to each site goes from 2.78 to 2.76 Å with Mn on Al's site (11 Al, which end at 2.62 to 2.96 Å) and from 2.66 to 2.74 Å with Al on Mn's site (1 Mn and 11 Al).", "The exchanged atoms' moments: Mn +3.3 μB, against +2.1 on its own site. Each is counted in a sphere whose size follows the atom's shortest bond, so part of a change can come from that. It has a net moment of 1.01 μB.", "A learned potential (PET-OMat) gave DFT its first guess, and found no other low minimum by pushing the atoms around this pair, leaving aside any in which it goes back."]}, "run_times": {"this_property": ["The learned potential PET-OMat, relaxations of a supercell with an antisite pair (52 atoms, 1 defect position): 20 s on 16 vCPUs (AMD EPYC).", "r²SCAN relaxation in a fixed cell, 2 runs (52 atoms, 3×3×3 k-mesh, spin-polarised): 48 s (4 steps) and 66 s (5 steps) on 16 vCPUs (AMD EPYC).", "r²SCAN single point, 3 runs (spin-polarised): from 8 s (26 atoms, 432 k-points) to 3.3 min (52 atoms, 6×6×6 k-mesh) on 16 vCPUs (AMD EPYC), summing to 4.0 min.", "r²SCAN single point (26 atoms, 54 k-points, spin-polarised): 10 s on 4 vCPUs (AMD EPYC).", "Together these used 1.7 vCPU-hours.", "Its runs, timed or not, include those on the perfect crystal."]}}